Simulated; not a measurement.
{"formula": "YFeSn2", "space_group": "P-1", "property": "magnetic moments under pressure", "method": {"name": "r²SCAN, from cells of slightly less and more volume with the shape and atoms relaxed, at 0 K", "program": "dft", "known_error": "In our tests of r²SCAN on three strongly magnetic metals, the net moment's fall with pressure was within 12% of the measured one in two of them, but three times too small in YFe₂, and in 29 crystals whose d ln m/d ln V was 1 or more, another meta-GGA found no magnetic order in half, and typically differed by a factor of two in the rest."}, "notes": ["The values leave out spin–orbit coupling.", "The remaining notes are on the crystal's structure and ground state.", "r²SCAN puts the magnetic metals Cr, Fe and Co too low in energy beside many of their compounds, so one that has been made can seem unstable, most of all where that element is among its competing phases.", "r²SCAN can give a metal moments that are too large, or that the real one lacks, and can choose the wrong order."], "values": {"log_moment_slope_with_log_volume": 0.34, "hydrostatic_bulk_modulus_GPa": 58.6}, "structure": {"cell": {"a": 4.399, "b": 4.544, "c": 9.437, "alpha": 82.76, "beta": 89.94, "gamma": 89.35}, "sites": [["Y", "2i", 0.247, 0.2077, 0.2607], ["Fe", "2i", 0.2281, 0.3283, 0.8475], ["Sn", "2i", 0.2466, 0.3375, 0.5811], ["Sn", "2i", 0.26, 0.7682, 0.9991]], "relaxed_in": "r²SCAN", "starting_structure": "a guess, made by putting other elements into a known structure and scaling its cell"}, "ground_state": {"method": "r²SCAN", "program": "dft", "energy_above_hull_meV_per_atom": 227, "magnetic_order": "antiferromagnetic"}, "notes_on_the_results": {"notes": ["With 2% less and more volume (steps of 0.02 in ln V), and the shape and atoms relaxed, in the same magnetic order, the pressure changes by +1.17 and −1.18 GPa, which is a bulk modulus of 58.6 GPa. Each 1% of volume changes a by 0.46%, b by 0.66% and c by −0.03%, and the angles too.", "The integral of the spin density's size, which is 0.80 μB per atom, changes by −0.69% when squeezed and by +0.68% when stretched, so d ln m/d ln V is 0.34.", "The remaining notes are on the crystal's structure and ground state.", "The crystal's relaxation began in space group Cmcm with 8 atoms in the primitive cell, and didn't keep that symmetry."]}, "run_times": {"this_property": ["r²SCAN relaxation in a fixed cell, 11 runs (16 atoms, 280 k-points, spin-polarised): from 1.7 min (4 steps) to 5.1 min (5 steps) on 16 vCPUs, summing to 40 min."]}}